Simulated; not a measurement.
{"formula": "Cs2RhBr4F2", "space_group": "I4/mmm", "property": "refractive index and optical absorption", "method": {"name": "r²SCAN+rVV10 by independent particles, moved to HSE06's gap, without excitons, local fields, phonons or spin–orbit coupling", "program": "dft", "known_error": "We have no test on magnets, and in our tests on 54 other crystals with direct gaps over 1.2 eV, it missed the refractive index measured below the gap by 3% on average."}, "notes": ["The onsets share the error of HSE06's gap. In our one test on a magnet of a 4d or 5d metal HSE06's gap was about 2 eV wider than the measured one, and in 44 magnetic insulators of 3d metals it missed by 0.7 eV on average.", "Coordinates of k are in the reciprocal axes of the conventional cell.", "The remaining notes are on the crystal's structure and ground state.", "Without a U, the gap in r²SCAN+rVV10 of a compound with moments on an open d shell can be several times too narrow.", "r²SCAN+rVV10 can choose the wrong magnetic order, or give one to a crystal that really has none."], "caution": "Some of these results are doubtful; see the notes after them.", "structure": {"cell": {"a": 7.225, "c": 10.479}, "sites": [["Cs", "4d", 0, 0.5, 0.25], ["Rh", "2a", 0, 0, 0], ["Br", "8h", 0.2426, 0.2426, 0], ["F", "4e", 0, 0, 0.1833]], "relaxed_in": "r²SCAN+rVV10", "starting_structure": "a calculated one, made by putting other elements into a structure from the Materials Project or the Crystallography Open Database and relaxing it with the learned potential PET-OMat"}, "values": {"refractive_index_at_long_wavelengths": 1.96, "electronic_permittivity": 3.84, "refractive_index_at_589_nm": 2.1, "refractive_index_at_589_nm_by_polarisation": {"across c": 2.24, "along c": 1.81}, "birefringence_at_long_wavelengths": 0.331, "birefringence_at_589_nm": 0.55, "abbe_number": null, "onset_of_direct_absorption_at_1_per_μm_eV": 1.38, "onset_above_band_gap_eV": 0.2, "onset_of_direct_absorption_at_10_per_μm_eV": 3.27, "direct_absorption_at_589_nm_per_μm": 0.18, "efficiency_of_an_ideal_solar_cell_0.5_μm_thick_by_direct_absorption_percent": 15.5}, "ground_state": {"method": "r²SCAN+rVV10", "program": "dft", "energy_above_hull_meV_per_atom": 75, "magnetic_order": "ferromagnetic", "kind_of_order_is_decided_in_this_method": false}, "notes_on_the_results": {"notes": ["Every transition is moved up by 1.01 eV, which makes the least direct gap 1.27 eV, as in HSE06. The band gap in HSE06 is 1.18 eV, and without phonons nothing is absorbed between the two.", "The transition across r²SCAN+rVV10's least direct gap, at the zone-boundary point k = (0.5, 0.5, 0), is forbidden or nearly so: its Kane energy 2|p|²/m is under 0.01 eV. The first transition at that point whose mean Kane energy is 1 eV or more lies 2.78 eV higher.", "Some polarisation reaches 1 per μm at 1.35 eV, and each has done so by 2.44 eV. But they don't all reach it at once until 3.03 eV. By axis, it is first reached at 1.35 eV across c and 2.44 eV along c.", "Up to 8 eV, the mean ε₂, smoothed by 0.1 eV, has 6 peaks, of which the lowest in energy and the most prominent are 0.29 at 1.5 eV, 3.3 at 3.8 eV, 3.4 at 4.7 eV and 2.0 at 7.3 eV.", "Light of 589 nm lies above the direct gap, so the index there is the real part of a complex one, which we haven't tested and which can change fast with the wavelength. The mean index rises by 0.2116 from 656 to 486 nm, for an Abbe number of 5.2, which doesn't count, since the crystal absorbs at or near those wavelengths.", "Sunlight (AM1.5G) offers 41.0 mA/cm² above the band gap of 1.18 eV, of which a film 500 nm thick on a mirror, with no reflection at its front, absorbs 19.4 by direct transitions. With only the radiative loss of a perfect absorber with that gap, a film's efficiency would be 15.5%. That is as uncertain as the absorption near the edge.", "The shift exceeds the gap that it corrects, so the strength of the absorption near the edge is uncertain. Where that absorption is strong, the index is uncertain too, even at long wavelengths. In a magnet one shift for all transitions is crude, and those within an ion's own shell, which colour many such crystals, are missing. Its magnetic order, with its orbitals, has less symmetry than the given structure, and so adds to any difference between polarisations. Domains, or warmth, would average that part out.", "The order of its spins splits polarisations that the given structure makes alike, so the spread of the onsets is unsure, and the birefringence may owe something to that order.", "The remaining notes are on the crystal's structure and ground state.", "The magnetic order is undecided, since the lowest states are too close to rank with confidence.", "A distortion to a lower symmetry strains the crystal by up to 1.3% and shifts atoms by up to 0.02 Å, which is averaged out in the structure that is given.", "The ground state leaves out spin–orbit coupling, which is strong on Rh, and can change or remove the moments, and with them the order and any gap."]}, "run_times": {"this_property": ["HSE06 single point with band energies (9 atoms, 3×3×3 k-mesh, bands at 4 k-points, spin-polarised): 31 s on 16 vCPUs (Intel Xeon).", "r²SCAN+rVV10 single point with independent-particle optics (9 atoms, 5×5×5 k-mesh, 93 bands, k·p interpolation between the k-points, spin-polarised): 2.3 min on 4 vCPUs (Intel Xeon).", "r²SCAN+rVV10 single point with independent-particle optics (9 atoms, 5×5×5 k-mesh, 1 k-point for the optics, 18 empty bands, spin-polarised): 26 s on 16 vCPUs (AMD EPYC).", "Together these used 24 vCPU-minutes."]}}